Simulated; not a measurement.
{"formula": "C8H10CuNS", "space_group": "R3", "property": "electric field gradients and quadrupole couplings", "method": {"name": "r²SCAN+rVV10", "program": "dft", "known_error": "In our tests on 74 crystals, 83 quadrupole couplings of various elements lay typically 10% from the measured ones, and within 25% four times in five, though small ones can be far off."}, "notes": ["The gradients are for atoms at rest. Vzz is the tensor's principal value of largest size. A coupling is the size of eQVzz/h, for the isotope's tabulated quadrupole moment Q (Stone, IAEA, INDC(NDS)-0833, 2021). A site's number counts its element's sites in the structure's order.", "Our tests had no ²H, and no ¹⁴N in a molecule. Where water or a CH₃, NH₃ or NH₄ group turns, a measured coupling is an average, and can be far smaller.", "The remaining notes are on the crystal's structure and ground state.", "r²SCAN+rVV10 puts Cu's and Ag's filled d levels too high, so such a compound's gap is typically 0.6 to 1.1 eV too narrow, and can close."], "structure": {"cell": {"a": 18.023, "c": 6.561}, "sites": [["N", "9b", 0.0087, 0.158, -0.0009], ["H", "9b", -0.005, 0.0695, 0.7726], ["H", "9b", 0.017, 0.7533, 0.6503], ["H", "9b", 0.0366, 0.1751, 0.6788], ["H", "9b", 0.0421, 0.266, 0.1823], ["H", "9b", 0.0589, 0.5498, 0.0468], ["H", "9b", 0.0441, 0.4356, 0.5826], ["H", "9b", 0.0469, 0.8973, 0.8285], ["H", "9b", 0.0669, 0.5295, 0.719], ["H", "9b", 0.0667, 0.6928, 0.922], ["H", "9b", 0.1276, 0.3947, 0.3821], ["Cu", "9b", 0.0284, 0.0934, 0.2496], ["C", "9b", 0.0106, 0.5277, 0.165], ["C", "9b", 0.0166, 0.5842, 0.3171], ["C", "9b", 0.0372, 0.1369, 0.808], ["C", "9b", 0.0627, 0.2506, 0.0398], ["C", "9b", 0.1103, 0.7322, 0.8029], ["C", "9b", 0.1665, 0.3897, 0.5016], ["C", "9b", 0.1982, 0.4506, 0.657], ["C", "9b", 0.1951, 0.7499, 0.8094], ["S", "9b", 0.1487, 0.1046, 0.3504]], "relaxed_in": "r²SCAN+rVV10", "starting_structure": "a measured one from the Crystallography Open Database"}, "values": {"sites": {"N": {"Vzz_1e21_V_per_m2": -9.18, "asymmetry": 0.03, "isotope": "14N", "quadrupole_coupling_size_MHz": 4.54, "highest_NQR_line_MHz": 3.44}, "H1": {"Vzz_1e21_V_per_m2": 2.81, "asymmetry": 0.07, "isotope": "2H", "quadrupole_coupling_size_MHz": 0.194, "highest_NQR_line_MHz": 0.149}, "H2": {"Vzz_1e21_V_per_m2": 2.82, "asymmetry": 0.04, "isotope": "2H", "quadrupole_coupling_size_MHz": 0.195, "highest_NQR_line_MHz": 0.148}, "H3": {"Vzz_1e21_V_per_m2": 2.67, "asymmetry": 0.08, "isotope": "2H", "quadrupole_coupling_size_MHz": 0.185, "highest_NQR_line_MHz": 0.142}, "H4": {"Vzz_1e21_V_per_m2": 2.77, "asymmetry": 0.06, "isotope": "2H", "quadrupole_coupling_size_MHz": 0.192, "highest_NQR_line_MHz": 0.147}, "H5": {"Vzz_1e21_V_per_m2": 2.89, "asymmetry": 0.06, "isotope": "2H", "quadrupole_coupling_size_MHz": 0.2, "highest_NQR_line_MHz": 0.153}, "H6": {"Vzz_1e21_V_per_m2": 2.65, "asymmetry": 0.07, "isotope": "2H", "quadrupole_coupling_size_MHz": 0.183, "highest_NQR_line_MHz": 0.141}, "H7": {"Vzz_1e21_V_per_m2": 2.73, "asymmetry": 0.06, "isotope": "2H", "quadrupole_coupling_size_MHz": 0.189, "highest_NQR_line_MHz": 0.145}, "H8": {"Vzz_1e21_V_per_m2": 2.74, "asymmetry": 0.06, "isotope": "2H", "quadrupole_coupling_size_MHz": 0.189, "highest_NQR_line_MHz": 0.145}, "H9": {"Vzz_1e21_V_per_m2": 2.88, "asymmetry": 0.06, "isotope": "2H", "quadrupole_coupling_size_MHz": 0.199, "highest_NQR_line_MHz": 0.152}, "H10": {"Vzz_1e21_V_per_m2": 2.88, "asymmetry": 0.08, "isotope": "2H", "quadrupole_coupling_size_MHz": 0.199, "highest_NQR_line_MHz": 0.153}, "Cu": {"Vzz_1e21_V_per_m2": 9.79, "asymmetry": 0.39, "Vzz_axis": "at 86° to its shortest bond (to N)", "isotope": "63Cu", "quadrupole_coupling_size_MHz": 52.1, "highest_NQR_line_MHz": 26.7}, "C1": {"Vzz_1e21_V_per_m2": 2.78, "asymmetry": 0.09}, "C2": {"Vzz_1e21_V_per_m2": 3.07, "asymmetry": 0.09}, "C3": {"Vzz_1e21_V_per_m2": 2.96, "asymmetry": 0.06}, "C4": {"Vzz_1e21_V_per_m2": 2.83, "asymmetry": 0.11}, "C5": {"Vzz_1e21_V_per_m2": 2.58, "asymmetry": 0.22}, "C6": {"Vzz_1e21_V_per_m2": 2.67, "asymmetry": 0.21}, "C7": {"Vzz_1e21_V_per_m2": -2.28, "asymmetry": 0.12}, "C8": {"Vzz_1e21_V_per_m2": -2.42, "asymmetry": 0.64}, "S": {"Vzz_1e21_V_per_m2": 18.0, "asymmetry": 0.3, "isotope": "33S", "quadrupole_coupling_size_MHz": 30.3, "highest_NQR_line_MHz": 15.4}}}, "ground_state": {"method": "r²SCAN+rVV10", "program": "dft", "energy_above_hull_meV_per_atom": 170, "magnetic_order": "none"}, "notes_on_the_results": {"notes": ["By Löwdin's projections, Cu's d orbitals hold 9.80 electrons, and dxy + dx²−y² − (dxz + dyz)/2 − dz² is −0.03, with z along the axis of Vzz. These counts move charge from anions to cations, so they compare only between sites with like neighbours, and to about 0.03 electron. A positive imbalance makes Vzz more positive, but uneven p orbitals, which aren't counted, often outweigh it.", "The remaining notes are on the crystal's structure and ground state.", "Its volume ends 6% smaller than in the measured structure from which it began. The calculation leaves out thermal and zero-point expansion."]}, "run_times": {"this_property": ["r²SCAN+rVV10 single point with electric field gradients (63 atoms, 56 k-points): 43 s on 16 vCPUs (Intel Xeon).", "r²SCAN+rVV10 single point (63 atoms, 56 k-points): 77 s on 16 vCPUs (Intel Xeon).", "Together these used 32 vCPU-minutes."]}}